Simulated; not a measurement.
{"formula": "CrICl2", "space_group": "C2/m", "property": "magnetic ordering temperature, exchange couplings and magnons", "method": {"name": "r²SCAN+U+rVV10 (U = 1 eV on Cr) fit to collinear orders' energies, with a classical Monte Carlo", "program": "The DFT code and UppASD 6.0.2", "known_error": "On oxides and fluorides with a U it was mostly too low, and came within a quarter of the measured ordering temperature for 7 of 9 in our first test but only 1 of 11 in a second, where it gave 0.1 to 2 times the measured one, and it was far too high for a ferromagnetic iodide."}, "notes": ["The couplings are from the energies of collinear orders, with the relaxed crystal held. 22 runs were made, in cells of up to 32 atoms. The k-meshes have 12 to 45 points.", "The magnons are from linear spin-wave theory without anisotropy.", "The Curie–Weiss temperature is much rougher than an ordering temperature, and can have the wrong sign where couplings compete.", "A coupling's neighbours are the number of such pairs that an atom of its first site has, on average.", "With the same couplings, quantum spins S would have mean-field and Curie–Weiss temperatures (S + 1)/S times as large as these classical ones.", "With a U the couplings and magnons may still be too strong. Classical spins order too low, which can hide that in the temperature.", "The values leave out spin–orbit coupling.", "The remaining notes are on the crystal's structure and ground state.", "In our tests on five chlorides and bromides, the gap in r²SCAN with a U was up to 1.5 eV too narrow.", "r²SCAN+U+rVV10 can choose the wrong magnetic order, or give one to a crystal that really has none."], "caution": "Some of these results are doubtful; see the notes after them.", "structure": {"cell": {"a": 6.065, "b": 11.449, "c": 6.239, "beta": 102.55}, "sites": [["Cr", "4g", 0, 0.174, 0], ["I", "4i", 0.22, 0, 0.2552], ["Cl", "8j", 0.2311, 0.3154, 0.2209]], "relaxed_in": "r²SCAN+U+rVV10 (U = 1 eV on Cr)", "starting_structure": "a calculated one, made by putting other elements into a structure from the Materials Project or the Crystallography Open Database and relaxing it with the learned potential PET-OMat"}, "values": {"neel_temperature_K": 35, "mean_field_temperature_K": 78, "curie_weiss_temperature_K": 76, "model_keeps_the_order": true, "magnon_bandwidth_meV": 24, "fastest_magnon_speed_km_per_s": 0.79, "slowest_magnon_speed_km_per_s": 0.17, "mean_spins_with_what_they_induce_μB": {"Cr": 3.0}, "chief_couplings": [{"pair": "Cr–Cr", "distance_Å": 3.5, "neighbours": 2, "spins": "parallel", "J_meV": 4.1}, {"pair": "Cr–Cr", "distance_Å": 3.98, "neighbours": 1, "spins": "parallel", "J_meV": 10.0}, {"pair": "Cr–Cr", "distance_Å": 6.06, "neighbours": 2, "spins": "parallel", "J_meV": 0.29}, {"pair": "Cr–Cr", "distance_Å": 6.48, "neighbours": 4, "spins": "parallel", "J_meV": 0.43}, {"pair": "Cr–Cr", "distance_Å": 7.26, "neighbours": 2, "spins": "parallel", "J_meV": -0.31}, {"pair": "Cr–Cr", "distance_Å": 7.4, "neighbours": 2, "spins": "opposed", "J_meV": -0.14}]}, "ground_state": {"method": "r²SCAN+U+rVV10", "program": "dft", "energy_above_hull_meV_per_atom": 9, "magnetic_order": "antiferromagnetic"}, "notes_on_the_results": {"notes": ["They are fitted to E = −Σ J e·e over pairs of unit vectors, so a positive J favours parallel spins. There are 9 couplings, out to 7.5 Å, which take in those of longer bonds. Of the couplings, 3 are too small to tell from none, and taken as none. The fit misses the energies by 0.23 meV per spin, where those energies span 18 meV per spin. With only 7 of the couplings it misses by 0.28, so the others may be standing in for something else, and the results are rough.", "All of one atom's couplings add up to: Cr +20.1 meV. In such a sum each counts as positive where it favours this order. In the model, parallel spins lie 0.28 meV per spin above this order, with the structure held.", "In the model this order is stable against every small turn, so no spiral, canting or other order lies lower."]}, "run_times": {"this_property": ["r²SCAN+U+rVV10 single point, 11 runs (spin-polarised): from 17 s (8 atoms, 45 k-points) to 48 s (16 atoms, 24 k-points) on 4 vCPUs (Intel Xeon), summing to 5.8 min.", "r²SCAN+U+rVV10 single point, 11 runs (spin-polarised): from 6 s (16 atoms, 24 k-points) to 26 s (32 atoms, 12 k-points) on 16 vCPUs (Intel Xeon), summing to 2.8 min.", "UppASD, classical Heisenberg Monte Carlo temperature scan with the model's ground state and spin waves (4 spins and 26 couplings per cell, supercells of some thousands of spins): 27 s on 16 vCPUs (AMD EPYC).", "Together these used 74 vCPU-minutes."]}}